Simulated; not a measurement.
{"formula": "Cu2InGaTe2Se2", "space_group": "C2", "property": "point defect", "of": {"defect": "F on Se's site"}, "method": {"name": "HSE06 supercell at one k-point, with the atoms held where r²SCAN+rVV10 left them after a search in PBEsol, and corrected for its size", "program": "VASP 6.6.1, with our DFT code for the band gap and the permittivities, our DFT code for the step to the valence-band top, and pydefect 0.10.1 for the correction", "known_error": "Twenty donors' levels were 0.13 eV from measured ones on average, but the eight deeper than 0.1 eV were 0.3 off and the worst 1.2. Any check of this hybrid's levels against measurement, here or in the notes, used r²SCAN's step from the supercell's highest filled level to the valence-band top. None was repeated with the hybrid's own step, which is used here. That step is calculated in our DFT code, and is taken to be the same in VASP."}, "notes": ["Only the nearest neighbours are listed, so longer bonds may be left out.", "The remaining notes are on the crystal's structure and ground state.", "r²SCAN+rVV10 puts Cu's and Ag's filled d levels too high, so such a compound's gap is typically 0.6 to 1.1 eV too narrow, and can close.", "With spin–orbit coupling a gap in r²SCAN+rVV10 is usually too narrow, so it needn't be nearer the real one than the gap without."], "caution": "Some of these results are doubtful; see the notes after them.", "structure": {"cell": {"a": 8.336, "b": 11.744, "c": 5.893, "beta": 134.89}, "sites": [["Cu", "2a", 0, 0, 0], ["Cu", "2b", 0, 0.2748, 0.5], ["In", "2a", 0, 0.5055, 0], ["Ga", "2b", 0, 0.769, 0.5], ["Te", "4c", 0.2236, 0.1433, 0.9858], ["Se", "4c", 0.2354, 0.8826, 0.4725]], "relaxed_in": "r²SCAN+rVV10", "starting_structure": "a calculated one from the Materials Project"}, "values": {"host_band_gap_eV": 0.97, "stable_charges": [1, -1], "transition_levels": [{"charges": "+1/-1", "above_valence_band_eV": 0.73, "below_conduction_band_eV": 0.24}]}, "ground_state": {"method": "r²SCAN+rVV10", "program": "our DFT code", "energy_above_hull_meV_per_atom": 34, "magnetic_order": "none"}, "notes_on_the_results": {"notes": ["Charges from +1 to −3 were calculated, in a supercell of 48 atoms whose images lie 11.0 Å apart. There, at one mean-value k-point, away from Γ, VASP relaxed 19 defect structures with PBEsol, and then, with r²SCAN+rVV10, the best at each charge that the defect held. A relaxation stops, often at its first step in the second functional, once it is predicted to gain under 4 meV more in the first or 8 meV in the second, and that gain is counted. One that runs out of steps may have up to 50 meV left. The size correction (after Kumagai and Oba) uses a static permittivity of 12.0 to 12.6 by axis, from our DFT code's perturbation theory with r²SCAN. That functional gives this crystal a direct gap of only 0.38 eV, so the permittivity is a rough one, from a coarse k-mesh that avoids the points of high symmetry.", "VASP then ran HSE06 on three of the defect's structures and on the perfect cell, with the atoms held. Those are the states that were stable in r²SCAN or might become so, and the hybrid hasn't tested any other charge. The valence-band top is the perfect cell's highest level, moved by HSE06's own step from its k-point to the true top, and the gap of 1.0 eV is HSE06's by our DFT code. These values leave out spin–orbit coupling, which narrows the ground state's gap by 0.11 eV. The step from the perfect cell's highest filled level to the valence-band top is 0.21 eV, by two HSE06 runs in our DFT code on r²SCAN+rVV10's structures: the perfect supercell at its one k-point, and the crystal's own cell on a k-mesh. Having only one k-point shifts that level, usually downwards through the exact exchange, and counting the step from it cancels that error.", "As the Fermi level rises through the gap, the defect's charge goes from +1 to −1. (+1/−1) lies 0.73 eV above the valence-band top and 0.24 eV below the conduction-band bottom. It takes more than one electron at once (negative U), and there the charge 0 lies 0.16 eV higher.", "Counting from the valence-band top, the study from r²SCAN+rVV10's energies, in the same gap, has (+1/−1) at 0.58 eV.", "At a charge of +1, it has 1 Ga at 1.94 Å and 1 In at 2.24 Å, where Se had 2 Cu at 2.41 to 2.45 Å, 1 Ga at 2.47 Å and 1 In at 2.63 Å (of which 2 Cu are now 3.74 to 3.96 Å away), and lies 1.1 Å off the site, and 2 Cu atoms have moved 0.7 Å away from the defect's site. At a charge of −1, it has 2 Cu at 2.11 to 2.18 Å and 1 In at 2.29 Å, where Se had 2 Cu at 2.41 to 2.45 Å, 1 Ga at 2.47 Å and 1 In at 2.63 Å (of which 1 Ga is now 3.26 Å away), and lies 1.1 Å off the site, and one In atom has moved 0.9 Å towards the defect's site."]}, "run_times": {"this_property": ["Our DFT code, r²SCAN single point, 2 runs (8 atoms): 21 s (48 k-points) and 23 s (200 k-points) on 4 vCPUs.", "Our DFT code, r²SCAN single point with band energies (8 atoms, 128 k-points, bands at 180 k-points): 18 s on 16 vCPUs (AMD EPYC).", "Our DFT code, r²SCAN single point with band energies, 2 runs (8 atoms): 15 s (128 k-points, bands at 5 k-points) and 19 s (112 k-points, bands at 4 k-points) on 4 vCPUs.", "Our DFT code, HSE06 single point with band energies (8 atoms, 75 k-points, bands at 2 k-points): 2.3 min on 16 vCPUs (AMD EPYC).", "Our DFT code, HSE06 single point (8 atoms, 75 k-points): 77 s on 16 vCPUs (AMD EPYC).", "Our DFT code, r²SCAN DFPT permittivity and Born charges with their ground state (8 atoms, 45 k-points): 8.3 min on 4 vCPUs (Intel Xeon 6975P-C).", "Our DFT code, r²SCAN DFPT Γ-point phonons with their ground state (8 atoms, 45 k-points): 45 min on 4 vCPUs (Intel Xeon 6975P-C).", "pydefect, finite-size charge corrections, 23 runs: 2 to 3 s each on 4 vCPUs (AMD EPYC), summing to 55 s.", "Our DFT code, HSE06 single point of the perfect supercell for the step to the valence-band top (48 atoms, 1 k-point): 22 s on 16 vCPUs (Intel Xeon).", "Our DFT code, HSE06 single point with band edges for the step to the valence-band top (8 atoms, 125 k-points): 15 s on 16 vCPUs (Intel Xeon).", "Its runs, timed or not, include those on the perfect crystal, and the semilocal search for the defect's structures."]}}